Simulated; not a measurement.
{"formula": "NaAmNb4O12", "space_group": "I4/mmm", "property": "orbital make-up of the electronic states", "method": {"name": "r²SCAN, with Löwdin's projections of the states", "program": "our DFT code", "known_error": "In our tests on 61 crystals, our DFT code and VASP agreed within 0.05 eV on a centre and 1 point on a share nine times in ten, but another choice of orbitals often changes a share by 10 to 60% of itself, and typically moves a centre by 0.1 eV, or by 0.3 for an early metal's d and 0.7 for a metal's p."}, "notes": ["Our DFT code projects the states on free atoms' orbitals, made orthogonal by Löwdin's method, and our own script averages over energy, so counts and shares are approximate.", "A shell's centre is the mean energy of the middle 80% of its filled states, over all its element's atoms, and its marks are the means around their 10% and 90% points. Its count includes its share of the bonds, so a formally empty shell has one too.", "What a shell has below the lowest energy that is counted, as in the 2s bands of N, O and F, is left out, so its count can be short.", "Energies are from the valence-band top, and states are counted down to −12 eV. A shell may have gaps between its marks, so its centre is a mean and needn't be a level. Weight in a distant band can pull a mark far out, and the centre too.", "In reality the 5f states of Am are much changed by spin–orbit coupling and by correlation, which are left out, so their figures are only a rough guide.", "The shares of the highest filled and the lowest empty state are means over any states that are degenerate with them. Those within 0.3 eV can differ, since a flatter band nearby can outweigh that state.", "The rest of the states lies in shells that aren't named, such as most elements' outer s, or in no orbital, as between the atoms. Most metals' empty p shells aren't projected on, so their neighbours' counts and shares take in part of that weight.", "The d shell of Am is wide enough to take in part of the neighbours' states, so its weight in the filled states can be too high.", "The remaining notes are on the crystal's structure and ground state.", "Nearly all the compounds of Am from which the hull is built are copies of like elements' compounds, so a missing competing phase is likelier than usual.", "A partly filled 5f shell has several states in r²SCAN, and a calculation can end in one that is up to 0.1 eV per atom above the lowest, with another gap and another ranking of the magnetic orders. In our tests against measurement, r²SCAN bound trivalent americium too weakly, by about 0.8 eV for each Am atom, and tetravalent by 0.4. So it can make americium divalent where it really isn't.", "The ground state's moments on americium are the spins alone, without the orbital moments that spin–orbit coupling brings. In trivalent americium, the usual kind, the orbital moment cancels the spin, so americium may really have no moment.", "r²SCAN puts the filled 5f levels of americium too high and the empty ones too low, so the real gap may be much wider than r²SCAN's, as it was by 1.5 to 2 eV in our tests of three dioxides.", "The ground state's two gaps alone don't show whether spin–orbit coupling has inverted the bands.", "With spin–orbit coupling a gap in r²SCAN is usually too narrow, unless the bands are inverted, so it needn't be nearer the real one than the gap without.", "r²SCAN can choose the wrong magnetic order, or give one to a crystal that really has none."], "caution": "The crystal's structure or ground state is in some doubt; see the notes after the results.", "values": {"filled_shells": {"Am 6d": {"electrons_per_atom": 1.0, "centre_eV": -4.38, "lower_mark_eV": -6.2, "upper_mark_eV": -2.5}, "Am 5f": {"electrons_per_atom": 6.2, "centre_eV": -0.91, "lower_mark_eV": -2.2, "upper_mark_eV": -0.2}, "Nb 4d": {"electrons_per_atom": 2.4, "centre_eV": -5.25, "lower_mark_eV": -6.7, "upper_mark_eV": -3.4}, "O 2p": {"electrons_per_atom": 4.9, "centre_eV": -3.71, "lower_mark_eV": -6.1, "upper_mark_eV": -1.9}}, "shares_within_0.3_eV_of_the_valence_band_top_percent": {"Am 5f": 76, "O 2p": 21, "Nb 4d": 2, "Am 6d": 1, "the rest": 2}, "shares_within_0.3_eV_of_the_conduction_band_bottom_percent": {"Am 5f": 86, "O 2p": 11, "Nb 4d": 2, "the rest": 1}, "shares_of_the_highest_filled_state_percent": {"Am 5f": 73, "O 2p": 25, "the rest": 2}, "shares_of_the_lowest_empty_state_percent": {"Am 5f": 89, "O 2p": 7, "Nb 4d": 3, "the rest": 1}, "other_spins_edge_below_the_valence_band_top_eV": 1.11, "other_spins_edge_above_the_conduction_band_bottom_eV": 0.37, "top_and_bottom_have_opposite_spins": false}, "structure": {"cell": {"a": 5.545, "c": 15.774}, "sites": [["Na", "2a", 0, 0, 0], ["Am", "2b", 0, 0, 0.5], ["Nb", "8g", 0, 0.5, 0.1285], ["O", "4c", 0, 0.5, 0], ["O", "4d", 0, 0.5, 0.25], ["O", "16m", 0.243, 0.243, 0.3868]], "relaxed_in": "r²SCAN", "starting_structure": "a guess, made by putting other elements into another crystal's structure, with its cell estimated from like compounds, by learned potentials and a fit to DFT's volumes"}, "ground_state": {"method": "r²SCAN", "program": "our DFT code", "energy_above_hull_meV_per_atom": 58, "magnetic_order": "ferromagnetic", "kind_of_order_is_decided_in_this_method": false}, "notes_on_the_results": {"notes": ["The remaining notes are on the crystal's structure and ground state.", "The magnetic order is undecided, since the lowest states are too close to rank with confidence.", "The gap depends on the order: in r²SCAN and on the same k-points, another state, with opposed spins and no net moment, has a gap that is 0.07 eV wider."]}, "run_times": {"this_property": ["Our DFT code, r²SCAN single point with density of states (18 atoms, 6×6×6 k-mesh, 11×11×11 k-mesh for the density of states, spin-polarised): 83 s on 16 vCPUs (Intel Xeon)."]}}